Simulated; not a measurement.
{"formula": "SrMnSbF", "space_group": "P4/nmm", "property": "pair of antisites", "of": {"defect": "Mn and Sb on each other's sites", "charge": 0}, "method": {"name": "r²SCAN supercell, relaxed in a fixed cell", "program": "dft", "known_error": "It wasn't checked against measurement; in our tests larger cells changed it by up to 0.52 eV, and may change it by more where the two atoms aren't neighbours or leave their sites."}, "notes": ["Two nearby atoms of unlike elements, from among Mn, Sb and Sr, were exchanged in an antiferromagnetic supercell of 64 atoms that repeats every 12.2 Å, and all atoms were relaxed in the fixed cell.", "Only the neutral defect was calculated, though in a crystal with a gap a charged one may cost less.", "The values leave out spin–orbit coupling.", "The remaining notes are on the crystal's structure and ground state.", "r²SCAN can choose the wrong magnetic order, or give one to a crystal that really has none."], "caution": "The crystal's structure or ground state is in some doubt; see the notes after the results.", "values": {"energy_to_exchange_two_nearby_atoms_eV": 5.1}, "structure": {"origin_choice": 2, "cell": {"a": 4.319, "c": 9.483}, "sites": [["Sr", "2c", 0.25, 0.25, 0.3639], ["Mn", "2a", 0.75, 0.25, 0], ["Sb", "2c", 0.25, 0.25, 0.8222], ["F", "2b", 0.75, 0.25, 0.5]], "relaxed_in": "r²SCAN", "starting_structure": "a calculated one from the Materials Project"}, "ground_state": {"method": "r²SCAN", "program": "dft", "energy_above_hull_meV_per_atom": 0, "magnetic_order": "antiferromagnetic"}, "notes_on_the_results": {"notes": ["The cheapest pair is Mn–Sb (2.74 Å), whose exchange takes 5.10 eV.", "The mean distance to the atoms that were nearest to each site goes from 2.90 to 2.94 Å with Sb on Mn's site (5 Mn and 3 Sb, which end at 2.63 to 3.09 Å) and from 2.74 to 2.66 Å with Mn on Sb's site (1 Sb and 3 Mn).", "The exchanged atoms' moments: Mn +4.1 μB, against +4.1 on its own site. Each is counted in a sphere whose size follows the atom's shortest bond, so part of a change can come from that. It has a net moment of 2.00 μB. The crystal's gap in r²SCAN is 0.89 eV, and the swap leaves no level deep in it, and no free electrons or holes. Its empty levels lie down to about 0.2 eV under the conduction band, and its filled levels lie up to about 0.2 eV above the valence band.", "A learned potential (PET-OMat) gave DFT its first guesses, and found no other low minimum by pushing the atoms around this pair, leaving aside any in which it goes back. Also relaxed: Sb–Sr (3.53 Å), 1.37 eV higher. A further pair was relaxed only with that potential, which puts Mn–Sr (4.07 Å) higher, though it can misrank them.", "The remaining notes are on the crystal's structure and ground state.", "Without a U, the gap in r²SCAN of a compound with moments on an open d shell can be several times too narrow."]}, "run_times": {"this_property": ["The learned potential PET-OMat, relaxations of a supercell with an antisite pair (64 atoms, 3 defect positions): 68 s on 16 vCPUs (AMD EPYC).", "r²SCAN relaxation in a fixed cell, 4 runs (64 atoms, 2×2×2 k-mesh, spin-polarised): from 60 s (4 steps) to 4.7 min (6 steps) on 16 vCPUs, summing to 9.3 min.", "r²SCAN single point, 2 runs (64 atoms, spin-polarised): 47 s (2×2×2 k-mesh) and 2.0 min (3×3×3 k-mesh) on 16 vCPUs (AMD EPYC).", "r²SCAN single point (8 atoms, 64 k-points, spin-polarised): 9 s on 4 vCPUs (AMD EPYC).", "Together these used 3.5 vCPU-hours.", "Its runs, timed or not, include those on the perfect crystal."]}}